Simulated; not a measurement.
{"formula": "Hf4PdN2", "space_group": "Cmcm", "property": "relaxed structure and formation energy", "method": {"name": "r²SCAN", "program": "dft", "known_error": "On compounds other than oxides and halides in our tests, it missed measured formation enthalpies by 0.06 eV per atom and volumes by 1.6% on average. Its competing phases and elements may have used any of our builds. Put on one zero, their energies agreed within 0.13 meV per atom in nine of ten, but about one magnetic run in fifty ended in another state."}, "notes": ["A learned potential took the relaxation's first steps, and DFT finished it. No distortion of lower symmetry was looked for, except any that an order of spins or orbitals brings, so the crystal may be unstable against one.", "The values with spin–orbit coupling rest on a further run, with no atom moved. All the others leave it out.", "The hull is built from a list of measured and predicted phases of these elements, in the same method. Most of those were relaxed by a learned potential and then loosely by DFT, which in a few left the potential's cell as it was.", "In our tests the cohesive energies of 22 transition metals missed by 0.4 eV per atom on average, and a compound carries its elements' errors in proportion.", "The states at the Fermi level are averaged over about 0.1 eV.", "A label such as Hf1 counts that element's sites, in the structure's order.", "The formation energy is relative to hcp Hf, fcc Pd (ferromagnetic in r²SCAN, unlike the real metal; the moments lower that metal by about 10 meV per Pd atom) and N₂ molecules.", "Our list of phases has no other structure of this formula, so none was compared."], "values": {"formation_energy_eV_per_atom": -1.341, "energy_above_hull_meV_per_atom": 27, "cohesive_energy_eV_per_atom": 6.93, "band_gap_eV": 0.0, "states_at_fermi_level_per_eV_per_atom": 0.45, "unenhanced_sommerfeld_coefficient_mJ_per_K2_per_mol_of_atoms": 1.07, "density_g_per_cm3": 13.32, "volume_Å3_per_atom": 15.11, "magnetic_order": "none", "formation_energy_with_spin_orbit_eV_per_atom": -1.34, "band_gap_with_spin_orbit_eV": 0.0, "states_at_fermi_level_with_spin_orbit_per_eV_per_atom": 0.46, "dimensions_of_bonding": 3, "is_polar": false, "nearest_neighbours_Å": {"Hf–N": 2.25, "Hf–Pd": 2.66}, "neighbours": {"Hf1": "4 N at 2.32 Å, 2 Pd at 3.16 Å and 12 Hf at 3.17 to 3.45 Å", "Hf2": "2 N at 2.30 Å (149° apart), 3 Pd (2 at 2.66 and 1 at 3.44 Å) and 10 Hf (4 at 3.11, 2 at 3.29 and 4 at 3.45 Å)", "Hf3": "3 N (2 at 2.25 and 1 at 2.26 Å), 2 Pd at 2.71 Å and 10 Hf at 3.02 to 3.34 Å", "Pd": "9 Hf (6 at 2.66 to 2.71 and 3 at 3.16 to 3.44 Å) and 2 Pd at 3.29 Å", "N": "6 Hf at 2.25 to 2.32 Å [NHf₆ octahedron, angles 84 to 97°]"}, "lowest_mixture_of_other_formulas": [{"formula": "Hf3PdN", "space_group": "Cmcm", "share_of_atoms": 0.714, "formation_energy_eV_per_atom": -1.148, "structure_is_from": "Alexandria"}, {"formula": "HfN", "space_group": "P6_3/mmc", "share_of_atoms": 0.286, "formation_energy_eV_per_atom": -1.918, "structure_is_from": "OQMD"}], "energy_above_that_mixture_meV_per_atom": 27}, "structure": {"cell": {"a": 3.289, "b": 11.049, "c": 11.644}, "sites": [["Hf", "4a", 0, 0, 0], ["Hf", "4c", 0, 0.4227, 0.25], ["Hf", "8f", 0, 0.2632, 0.6078], ["Pd", "4c", 0, 0.1117, 0.25], ["N", "8f", 0, 0.3664, 0.0595]], "relaxed_in": "r²SCAN", "before_relaxation": {"source": "a calculated one from the Alexandria database", "space_group": "Cmcm", "cell": {"a": 3.299, "b": 11.07, "c": 11.71}, "sites": [["Hf", "4a", 0, 0, 0], ["Hf", "4c", 0, 0.4221, 0.25], ["Hf", "8f", 0, 0.263, 0.6069], ["Pd", "4c", 0, 0.1118, 0.25], ["N", "8f", 0, 0.3665, 0.0602]]}}, "notes_on_the_results": {"notes": ["Through its 4 N, Hf1 shares edges with 4 Hf, and corners with 12 Hf (Hf–N–Hf 94 to 177°). Through its 2 N, Hf2 shares corners with 10 Hf (Hf–N–Hf 86 to 165°). Through its 3 N, Hf3 shares edges with 3 Hf, and corners with 9 Hf (Hf–N–Hf 86 to 177°). That count leaves out Pd.", "The HfN in the mixture lies 39 meV per atom below a measured form, which is in space group Fm-3m (COD 1539063).", "No lower state came from starting with parallel spins."]}, "run_times": {"relaxation_and_ground_state": ["The learned potential PET-MAD, first guess at the structure, which DFT may not use (14 atoms): 12 s on 4 vCPUs (AMD EPYC).", "r²SCAN single point, 2 runs (14 atoms): 37 s (225 k-points, light settings) and 39 s (48 k-points, spin-polarised) on 4 vCPUs (Intel Xeon).", "r²SCAN single point, 3 runs (14 atoms): from 16 s to 27 s (both of those: 225 k-points, spin-polarised, light settings) on 16 vCPUs (Intel Xeon), summing to 62 s.", "r²SCAN relaxation (14 atoms, 192 k-points, 5 steps): 12 s on 16 vCPUs (AMD EPYC).", "r²SCAN single point with band energies (14 atoms, 240 k-points, bands at 206 k-points): 25 s on 16 vCPUs (Intel Xeon).", "r²SCAN single point with density of states (14 atoms, 96 k-points, 768-point k-mesh for the density of states): 24 s on 16 vCPUs (Intel Xeon).", "r²SCAN+SOC single point with density of states (14 atoms, 96 k-points, 768-point k-mesh for the density of states): 51 s on 16 vCPUs (AMD EPYC).", "Together these used 52 vCPU-minutes."]}}